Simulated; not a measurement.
{"material": "amorphous Lu₀.₆Hf₀.₄O₁.₂₄N₀.₃₁ on Ge₇Sn", "family": "amorphous insulators on silicon, germanium and other cubic channels", "design": {"channel": "Ge7Sn", "host": "Lu", "guest": "Hf", "share": 0.4, "nitrogen": 0.2}, "what": "one periodic stack of amorphous Lu₀.₆Hf₀.₄O₁.₂₄N₀.₃₁ and Ge₇Sn(001), with two interfaces", "formula": "Hf21Lu31Sn12Ge76N19O76", "method": "A stack is periodic, with two abrupt interfaces on Ge₇Sn(001), and has no native oxide, interlayer, hydrogen or fixed charge. The insulator has just enough extra anions to take the electrons of the faces' cut bonds. The channel is an unstrained, ordered cell of eight atoms, and not a random alloy. The insulator was melted and quenched between the faces by the learned potential PET-MAD, with every mass set to 25 u, under restraints that keep the channel whole, its back bonds free of anions, the anions apart and the film unpolarised. Then r²SCAN relaxed it for up to about eight steps at one k-point, with the channel's inner planes held, and lined up the two sides by the potentials at their atoms. The insulator's edges are medians over 6 cells of the glass alone, which PET-MAD quenched and r²SCAN relaxed. They are from PBE0 with 1/ε∞ of exact exchange, in one snapshot of PET-MAD's zero-point and 300 K vibrations. The channel's edges are HSE06's at r²SCAN's lattice, with the valence edge raised as spin–orbit coupling raises r²SCAN's. The code is our DFT code, but for the channel's lattice and spin–orbit shift and the glass's ε∞, which are VASP's.", "check_against_measurements": {"summary": "This method failed its check, against internal photoemission from one group on 12 channels and photoemission from seven groups on silicon. Between channels, a change in the insulator's conduction edge over the channel's valence edge was 0.68 eV off (root mean square), where 0.5 was allowed and predicting no change gives 0.70. A change of insulator was 0.69 eV off for electrons, against 0.64, and 0.87 for holes, against 0.92. Without silica, both were about twice as far off as predicting no change. Against internal photoemission, the conduction edges of insulators other than silica lay 0.5 eV too low on silicon, on average, and 0.5 eV too high on germanium. Barriers for holes were 0.7 eV too high on average, and Al₂O₃'s and HfO₂'s on silicon 0.9 to 2.3 eV too high. Nine of the alloy channels weren't compared, SiGe among them. The channel's gap, which the barrier for electrons subtracts, is unchecked, as are the density, the permittivity and the bonds.", "properties": {}}, "caveats": ["The potential feels no long-range field, and it sets where the ions near the interface end up, and so the interface's dipole. Melting eight pairs again in r²SCAN moved their mean barriers by up to 0.7 eV, and the standard errors leave that out.", "A stack has a gap if r²SCAN gives it over 0.3 eV at its one k-point. The others are averaged in, and the mean is unsound if they are the majority.", "By our own rule, a cell is partly crystallised if its cations' strongest Bragg peak is over half a perfect crystal's. Glassy ones have 0.15 to 0.4 of it, and some lie between.", "The hybrid's gaps of these glasses can miss those of real films by about 2 eV either way. Silica's is 9.9 eV against a measured 8.9 (Afanas'ev and Stesmans, 2000)."], "caution": "Some of these results are doubtful; see the notes after them.", "this_stack": {"electron_barrier_ev": 2.849, "hole_barrier_ev": 1.712, "r2scan_gap_at_one_k_point_ev": 0.162}, "mean_of_all_stacks": {"electron_barrier_ev": 2.989, "hole_barrier_ev": 1.572, "percent_with_a_gap": 50.0}, "partly_crystallised": false, "strongest_bragg_peak_of_the_cations": 0.429, "mean_atom_of_the_channel_faces": {"bonds_to_insulator_anions": 1.812, "bonds_to_insulator_cations": 0.062, "bonds_along_the_face": 0.25, "share_with_under_four_bonds": 0.062}, "largest_force_left_ev_angstrom": 0.544, "quench_ps": 13.8, "structure_from_learned_potential": {"lattice_angstrom": [[11.592, 0.0, 0.0], [0.0, 11.592, 0.0], [0.0, 0.0, 31.176]], "sites_fractional": [["Ge", 0.0278, 0.0113, 0.4849], ["Ge", 0.2182, 0.2401, 0.4703], ["Ge", 0.0387, 0.4939, 0.4767], ["Ge", 0.194, 0.7304, 0.4748], ["Ge", 0.5521, 0.997, 0.4673], ["Ge", 0.7265, 0.2412, 0.469], ["Ge", 0.547, 0.5455, 0.4581], ["Ge", 0.7096, 0.7116, 0.4699], ["Ge", 0.125, 0.3758, 0.4184], ["Sn", 0.3801, 0.116, 0.4314], ["Ge", 0.1104, 0.8752, 0.4241], ["Sn", 0.3685, 0.6517, 0.4233], ["Ge", 0.6255, 0.3772, 0.4169], ["Sn", 0.8859, 0.1181, 0.4277], ["Ge", 0.6429, 0.8611, 0.4168], ["Sn", 0.8811, 0.6116, 0.4286], ["Ge", 0.0013, 0.2512, 0.3736], ["Ge", 0.2468, 0.9941, 0.3768], ["Ge", 0.9966, 0.7505, 0.3749], ["Ge", 0.2528, 0.5017, 0.3741], ["Ge", 0.496, 0.2495, 0.3742], ["Ge", 0.7552, 0.9997, 0.3733], ["Ge", 0.5045, 0.7585, 0.3706], ["Ge", 0.754, 0.4962, 0.3726], ["Ge", 0.125, 0.125, 0.3269], ["Ge", 0.375, 0.375, 0.3269], ["Ge", 0.125, 0.625, 0.3269], ["Ge", 0.375, 0.875, 0.3269], ["Ge", 0.625, 0.125, 0.3269], ["Ge", 0.875, 0.375, 0.3269], ["Ge", 0.625, 0.625, 0.3269], ["Ge", 0.875, 0.875, 0.3269], ["Ge", 0.0041, 0.9959, 0.2819], ["Ge", 0.2459, 0.2541, 0.2819], ["Ge", 0.0041, 0.4959, 0.2819], ["Ge", 0.2459, 0.7541, 0.2819], ["Ge", 0.5041, 0.9959, 0.2819], ["Ge", 0.7459, 0.2541, 0.2819], ["Ge", 0.5041, 0.4959, 0.2819], ["Ge", 0.7459, 0.7541, 0.2819], ["Ge", 0.125, 0.375, 0.2339], ["Sn", 0.375, 0.125, 0.2339], ["Ge", 0.125, 0.875, 0.2339], ["Sn", 0.375, 0.625, 0.2339], ["Ge", 0.625, 0.375, 0.2339], ["Sn", 0.875, 0.125, 0.2339], ["Ge", 0.625, 0.875, 0.2339], ["Sn", 0.875, 0.625, 0.2339], ["Ge", 0.0041, 0.2541, 0.1859], ["Ge", 0.2459, 0.9959, 0.1859], ["Ge", 0.0041, 0.7541, 0.1859], ["Ge", 0.2459, 0.4959, 0.1859], ["Ge", 0.5041, 0.2541, 0.1859], ["Ge", 0.7459, 0.9959, 0.1859], ["Ge", 0.5041, 0.7541, 0.1859], ["Ge", 0.7459, 0.4959, 0.1859], ["Ge", 0.125, 0.125, 0.141], ["Ge", 0.375, 0.375, 0.141], ["Ge", 0.125, 0.625, 0.141], ["Ge", 0.375, 0.875, 0.141], ["Ge", 0.625, 0.125, 0.141], ["Ge", 0.875, 0.375, 0.141], ["Ge", 0.625, 0.625, 0.141], ["Ge", 0.875, 0.875, 0.141], ["Ge", 0.0116, 0.9835, 0.0953], ["Ge", 0.2492, 0.2594, 0.0968], ["Ge", 0.9937, 0.51, 0.097], ["Ge", 0.2502, 0.7558, 0.0933], ["Ge", 0.4988, 0.9998, 0.0984], ["Ge", 0.7434, 0.2537, 0.0965], ["Ge", 0.5105, 0.4911, 0.0927], ["Ge", 0.7508, 0.7509, 0.0923], ["Ge", 0.1352, 0.4021, 0.0557], ["Sn", 0.3817, 0.1346, 0.0481], ["Ge", 0.1391, 0.8827, 0.0405], ["Sn", 0.3688, 0.6119, 0.0439], ["Ge", 0.6344, 0.368, 0.0424], ["Sn", 0.8691, 0.1109, 0.0535], ["Ge", 0.623, 0.887, 0.052], ["Sn", 0.8749, 0.6196, 0.0368], ["Ge", 0.0185, 0.2573, 0.0241], ["Ge", 0.2239, 0.064, 0.9941], ["Ge", 0.0572, 0.7168, 0.9954], ["Ge", 0.193, 0.5405, 0.9957], ["Ge", 0.5216, 0.2314, 0.9917], ["Ge", 0.7082, 0.0287, 0.0011], ["Ge", 0.4974, 0.768, 0.0085], ["Ge", 0.8046, 0.425, 0.991], ["N", 0.563, 0.7977, 0.7108], ["Hf", 0.2648, 0.8092, 0.8122], ["Lu", 0.3486, 0.5334, 0.8012], ["O", 0.0158, 0.9984, 0.9372], ["Hf", 0.0149, 0.4992, 0.6649], ["Lu", 0.6862, 0.2602, 0.9051], ["Hf", 0.5154, 0.3925, 0.7368], ["N", 0.8472, 0.5364, 0.663], ["N", 0.7546, 0.4514, 0.937], ["N", 0.992, 0.9665, 0.5375], ["N", 0.9176, 0.3156, 0.9827], ["N", 0.3298, 0.68, 0.855], ["Lu", 0.6021, 0.0974, 0.5605], ["O", 0.4941, 0.2489, 0.5538], ["O", 0.9151, 0.9756, 0.6302], ["O", 0.7887, 0.1052, 0.5737], ["Hf", 0.3363, 0.1796, 0.5636], ["Hf", 0.3969, 0.4739, 0.6533], ["Lu", 0.9014, 0.4616, 0.8818], ["O", 0.2047, 0.823, 0.5191], ["O", 0.5202, 0.952, 0.8893], ["Lu", 0.952, 0.9362, 0.8047], ["Hf", 0.431, 0.7997, 0.8948], ["Lu", 0.9661, 0.8041, 0.6541], ["O", 0.7996, 0.0657, 0.7087], ["O", 0.7714, 0.9258, 0.9657], ["Hf", 0.1149, 0.3562, 0.5735], ["Hf", 0.5518, 0.7031, 0.764], ["Lu", 0.0007, 0.1931, 0.936], ["Lu", 0.7122, 0.9097, 0.7321], ["O", 0.3886, 0.3094, 0.6811], ["N", 0.6175, 0.8327, 0.8005], ["O", 0.6078, 0.309, 0.7897], ["O", 0.8361, 0.7912, 0.7045], ["O", 0.3563, 0.0833, 0.5113], ["O", 0.6439, 0.5857, 0.5519], ["Hf", 0.738, 0.7393, 0.8346], ["O", 0.376, 0.7192, 0.7699], ["O", 0.637, 0.197, 0.6243], ["O", 0.1162, 0.0915, 0.6619], ["O", 0.442, 0.0876, 0.6073], ["N", 0.1228, 0.1809, 0.9893], ["Hf", 0.3807, 0.4273, 0.9248], ["Lu", 0.4479, 0.9562, 0.7329], ["O", 0.3191, 0.9226, 0.8602], ["O", 0.1404, 0.8675, 0.6289], ["O", 0.5281, 0.5256, 0.7815], ["N", 0.4207, 0.8464, 0.6076], ["N", 0.2384, 0.0298, 0.5807], ["Lu", 0.1607, 0.4008, 0.8568], ["O", 0.897, 0.7575, 0.8054], ["O", 0.7371, 0.4109, 0.5991], ["O", 0.8917, 0.7468, 0.5978], ["Lu", 0.9681, 0.1461, 0.706], ["Lu", 0.2076, 0.122, 0.8087], ["Hf", 0.8607, 0.9669, 0.9157], ["O", 0.5916, 0.7082, 0.8803], ["Lu", 0.8568, 0.2774, 0.5775], ["Lu", 0.2133, 0.6941, 0.5988], ["O", 0.151, 0.7543, 0.7645], ["O", 0.6778, 0.9413, 0.6041], ["O", 0.5857, 0.4123, 0.8701], ["O", 0.9231, 0.4725, 0.8087], ["O", 0.1201, 0.7868, 0.852], ["Lu", 0.7251, 0.4526, 0.8045], ["Hf", 0.63, 0.5478, 0.9046], ["Lu", 0.0361, 0.6342, 0.8026], ["O", 0.7262, 0.4386, 0.735], ["Lu", 0.1776, 0.977, 0.7208], ["N", 0.5937, 0.0099, 0.6801], ["O", 0.0062, 0.9818, 0.7421], ["N", 0.5668, 0.1674, 0.8652], ["O", 0.0117, 0.4008, 0.5215], ["Hf", 0.3085, 0.9593, 0.6354], ["O", 0.5542, 0.4701, 0.6752], ["O", 0.835, 0.1316, 0.9059], ["O", 0.0921, 0.3488, 0.6929], ["O", 0.2424, 0.275, 0.6136], ["O", 0.9881, 0.4133, 0.6094], ["O", 0.291, 0.9675, 0.7758], ["O", 0.4501, 0.4789, 0.5912], ["Lu", 0.2616, 0.6811, 0.7091], ["O", 0.7673, 0.579, 0.8613], ["O", 0.0517, 0.7384, 0.939], ["O", 0.5886, 0.0466, 0.7692], ["O", 0.1637, 0.1647, 0.7393], ["O", 0.1021, 0.6503, 0.6588], ["O", 0.5333, 0.937, 0.5196], ["O", 0.2767, 0.7917, 0.9287], ["Hf", 0.1874, 0.6639, 0.8994], ["O", 0.5002, 0.8016, 0.9562], ["Hf", 0.4715, 0.299, 0.8342], ["O", 0.7409, 0.3075, 0.52], ["O", 0.2496, 0.312, 0.5238], ["O", 0.0626, 0.559, 0.8703], ["Lu", 0.7271, 0.3763, 0.6667], ["O", 0.4814, 0.469, 0.5015], ["O", 0.34, 0.6376, 0.6443], ["O", 0.9978, 0.5521, 0.7324], ["N", 0.2245, 0.5079, 0.9395], ["O", 0.809, 0.0646, 0.8064], ["O", 0.1167, 0.1391, 0.4899], ["O", 0.6377, 0.7021, 0.6277], ["Hf", 0.4306, 0.1009, 0.9002], ["Lu", 0.6382, 0.0038, 0.8352], ["Lu", 0.7166, 0.1822, 0.757], ["Lu", 0.3522, 0.9122, 0.5389], ["O", 0.1697, 0.4961, 0.7957], ["Lu", 0.502, 0.6584, 0.5829], ["O", 0.3896, 0.3352, 0.7776], ["O", 0.1049, 0.2744, 0.813], ["O", 0.2011, 0.5071, 0.5851], ["O", 0.4954, 0.5398, 0.9438], ["O", 0.7934, 0.89, 0.8645], ["Lu", 0.0438, 0.3827, 0.7612], ["N", 0.1567, 0.5864, 0.4946], ["O", 0.3387, 0.1758, 0.8531], ["O", 0.7984, 0.3216, 0.8537], ["Hf", 0.7583, 0.0741, 0.6421], ["O", 0.6416, 0.1155, 0.4884], ["O", 0.3026, 0.8563, 0.6943], ["O", 0.756, 0.7911, 0.5141], ["N", 0.3501, 0.4178, 0.8617], ["O", 0.8529, 0.228, 0.653], ["Lu", 0.5972, 0.4046, 0.5524], ["O", 0.9062, 0.247, 0.7607], ["N", 0.4436, 0.264, 0.9419], ["Lu", 0.9347, 0.2028, 0.8322], ["Hf", 0.2283, 0.2233, 0.6804], ["Lu", 0.1597, 0.9347, 0.8986], ["O", 0.7145, 0.6361, 0.7804], ["O", 0.3496, 0.6765, 0.5478], ["Lu", 0.3151, 0.507, 0.5293], ["O", 0.0193, 0.315, 0.8887], ["O", 0.3561, 0.5185, 0.7187], ["N", 0.6292, 0.1329, 0.969], ["Lu", 0.8239, 0.6113, 0.7246], ["N", 0.0613, 0.0445, 0.846], ["O", 0.0309, 0.1998, 0.5795], ["O", 0.278, 0.0447, 0.9399], ["Hf", 0.5029, 0.156, 0.6646], ["Lu", 0.7742, 0.6029, 0.6007], ["Hf", 0.0661, 0.0333, 0.5932], ["O", 0.6037, 0.255, 0.707], ["Lu", 0.8294, 0.8942, 0.5621], ["Hf", 0.5699, 0.8527, 0.6443], ["N", 0.3462, 0.0787, 0.6884]]}, "structure_after_r2scan": {"lattice_angstrom": [[11.592, 0.0, 0.0], [0.0, 11.592, 0.0], [0.0, 0.0, 31.176]], "sites_fractional": [["Ge", 0.0604, 0.9705, 0.4899], ["Ge", 0.2108, 0.2189, 0.4769], ["Ge", 0.0368, 0.5016, 0.4741], ["Ge", 0.1943, 0.7415, 0.4626], ["Ge", 0.539, 0.0022, 0.4659], ["Ge", 0.7216, 0.2387, 0.4731], ["Ge", 0.5418, 0.5506, 0.4634], ["Ge", 0.6986, 0.7117, 0.473], ["Ge", 0.1292, 0.3692, 0.419], ["Sn", 0.3791, 0.1162, 0.4241], ["Ge", 0.0979, 0.8746, 0.4132], ["Sn", 0.3712, 0.6444, 0.4195], ["Ge", 0.6205, 0.3793, 0.4208], ["Sn", 0.8849, 0.1245, 0.428], ["Ge", 0.6384, 0.8629, 0.4179], ["Sn", 0.8714, 0.6133, 0.4285], ["Ge", 0.0024, 0.2518, 0.3733], ["Ge", 0.2417, 0.9947, 0.3734], ["Ge", 0.9858, 0.7405, 0.3712], ["Ge", 0.2496, 0.4971, 0.3733], ["Ge", 0.4997, 0.2539, 0.3734], ["Ge", 0.7546, 0.9993, 0.3743], ["Ge", 0.5056, 0.76, 0.3699], ["Ge", 0.7486, 0.4929, 0.3733], ["Ge", 0.125, 0.125, 0.3269], ["Ge", 0.375, 0.375, 0.3269], ["Ge", 0.125, 0.625, 0.3269], ["Ge", 0.375, 0.875, 0.3269], ["Ge", 0.625, 0.125, 0.3269], ["Ge", 0.875, 0.375, 0.3269], ["Ge", 0.625, 0.625, 0.3269], ["Ge", 0.875, 0.875, 0.3269], ["Ge", 0.0041, 0.9959, 0.2819], ["Ge", 0.2459, 0.2541, 0.2819], ["Ge", 0.0041, 0.4959, 0.2819], ["Ge", 0.2459, 0.7541, 0.2819], ["Ge", 0.5041, 0.9959, 0.2819], ["Ge", 0.7459, 0.2541, 0.2819], ["Ge", 0.5041, 0.4959, 0.2819], ["Ge", 0.7459, 0.7541, 0.2819], ["Ge", 0.125, 0.375, 0.2339], ["Sn", 0.375, 0.125, 0.2339], ["Ge", 0.125, 0.875, 0.2339], ["Sn", 0.375, 0.625, 0.2339], ["Ge", 0.625, 0.375, 0.2339], ["Sn", 0.875, 0.125, 0.2339], ["Ge", 0.625, 0.875, 0.2339], ["Sn", 0.875, 0.625, 0.2339], ["Ge", 0.0041, 0.2541, 0.1859], ["Ge", 0.2459, 0.9959, 0.1859], ["Ge", 0.0041, 0.7541, 0.1859], ["Ge", 0.2459, 0.4959, 0.1859], ["Ge", 0.5041, 0.2541, 0.1859], ["Ge", 0.7459, 0.9959, 0.1859], ["Ge", 0.5041, 0.7541, 0.1859], ["Ge", 0.7459, 0.4959, 0.1859], ["Ge", 0.125, 0.125, 0.141], ["Ge", 0.375, 0.375, 0.141], ["Ge", 0.125, 0.625, 0.141], ["Ge", 0.375, 0.875, 0.141], ["Ge", 0.625, 0.125, 0.141], ["Ge", 0.875, 0.375, 0.141], ["Ge", 0.625, 0.625, 0.141], ["Ge", 0.875, 0.875, 0.141], ["Ge", 0.0114, 0.9817, 0.0957], ["Ge", 0.251, 0.2577, 0.0969], ["Ge", 0.993, 0.5091, 0.0969], ["Ge", 0.2521, 0.754, 0.0938], ["Ge", 0.4989, 0.9989, 0.0984], ["Ge", 0.7437, 0.2514, 0.0958], ["Ge", 0.5119, 0.4884, 0.0927], ["Ge", 0.7525, 0.7487, 0.0925], ["Ge", 0.1319, 0.3959, 0.0569], ["Sn", 0.3797, 0.1305, 0.0476], ["Ge", 0.1379, 0.8784, 0.042], ["Sn", 0.3669, 0.6067, 0.0443], ["Ge", 0.6315, 0.3619, 0.0414], ["Sn", 0.871, 0.1089, 0.0533], ["Ge", 0.6267, 0.8871, 0.0526], ["Sn", 0.8719, 0.6156, 0.035], ["Ge", 0.0171, 0.2544, 0.023], ["Ge", 0.2168, 0.0591, 0.9968], ["Ge", 0.0574, 0.7128, 0.9977], ["Ge", 0.1908, 0.5321, 0.9979], ["Ge", 0.5216, 0.2186, 0.9913], ["Ge", 0.7148, 0.0228, 0.0004], ["Ge", 0.5026, 0.7601, 0.0108], ["Ge", 0.7982, 0.4193, 0.9899], ["N", 0.5389, 0.7958, 0.7098], ["Hf", 0.2562, 0.8091, 0.8173], ["Lu", 0.3389, 0.5331, 0.809], ["O", 0.008, 0.9919, 0.9329], ["Hf", 0.0024, 0.4983, 0.6674], ["Lu", 0.6785, 0.2431, 0.9028], ["Hf", 0.4739, 0.3653, 0.741], ["N", 0.8364, 0.5344, 0.6714], ["N", 0.7476, 0.4339, 0.9349], ["N", 0.9776, 0.9579, 0.5367], ["N", 0.9149, 0.3159, 0.9828], ["N", 0.3227, 0.6722, 0.8579], ["Lu", 0.588, 0.0975, 0.5616], ["O", 0.4779, 0.2487, 0.5507], ["O", 0.9002, 0.979, 0.6297], ["O", 0.7743, 0.1002, 0.5737], ["Hf", 0.3195, 0.1865, 0.5662], ["Hf", 0.3956, 0.4777, 0.6592], ["Lu", 0.8887, 0.4448, 0.8794], ["O", 0.1891, 0.8641, 0.5004], ["O", 0.5188, 0.9345, 0.89], ["Lu", 0.9445, 0.9143, 0.7951], ["Hf", 0.4326, 0.784, 0.8982], ["Lu", 0.954, 0.812, 0.6571], ["O", 0.7829, 0.064, 0.7083], ["O", 0.7732, 0.9197, 0.964], ["Hf", 0.1006, 0.3641, 0.5741], ["Hf", 0.5322, 0.6907, 0.7603], ["Lu", 0.9811, 0.1823, 0.9377], ["Lu", 0.6964, 0.907, 0.7318], ["O", 0.3743, 0.3049, 0.6799], ["N", 0.601, 0.8175, 0.7978], ["O", 0.5829, 0.2966, 0.7902], ["O", 0.8214, 0.7861, 0.7068], ["O", 0.3123, 0.1197, 0.5009], ["O", 0.6547, 0.5785, 0.5502], ["Hf", 0.7199, 0.7225, 0.8322], ["O", 0.3553, 0.709, 0.7717], ["O", 0.6202, 0.1925, 0.6234], ["O", 0.1122, 0.089, 0.6564], ["O", 0.4221, 0.0893, 0.6065], ["N", 0.1162, 0.1741, 0.9869], ["Hf", 0.3762, 0.4103, 0.9268], ["Lu", 0.4413, 0.9575, 0.7352], ["O", 0.3144, 0.914, 0.8664], ["O", 0.1195, 0.8698, 0.621], ["O", 0.5071, 0.5052, 0.7816], ["N", 0.3899, 0.8424, 0.61], ["N", 0.2256, 0.0309, 0.5756], ["Lu", 0.1508, 0.3863, 0.8604], ["O", 0.8816, 0.7347, 0.7999], ["O", 0.7189, 0.4092, 0.6053], ["O", 0.8683, 0.7496, 0.6024], ["Lu", 0.9578, 0.1325, 0.7038], ["Lu", 0.2057, 0.1236, 0.8072], ["Hf", 0.8549, 0.9495, 0.9117], ["O", 0.5807, 0.6907, 0.8789], ["Lu", 0.8409, 0.2738, 0.5849], ["Lu", 0.2124, 0.6995, 0.6101], ["O", 0.1306, 0.7751, 0.7705], ["O", 0.6541, 0.9372, 0.6028], ["O", 0.5733, 0.3941, 0.8713], ["O", 0.9145, 0.4766, 0.8074], ["O", 0.1162, 0.7679, 0.8573], ["Lu", 0.7037, 0.4381, 0.8036], ["Hf", 0.6207, 0.5303, 0.9045], ["Lu", 0.0333, 0.628, 0.8108], ["O", 0.7552, 0.3884, 0.7416], ["Lu", 0.1677, 0.9577, 0.7289], ["N", 0.5809, 0.0043, 0.6784], ["O", 0.9881, 0.9567, 0.7293], ["N", 0.5538, 0.1489, 0.8651], ["O", 0.0094, 0.4219, 0.5207], ["Hf", 0.2785, 0.961, 0.6374], ["O", 0.5458, 0.4698, 0.6867], ["O", 0.8253, 0.1126, 0.9004], ["O", 0.0774, 0.3417, 0.6934], ["O", 0.2297, 0.2778, 0.6119], ["O", 0.9718, 0.4179, 0.6101], ["O", 0.2929, 0.9615, 0.7797], ["O", 0.4499, 0.4943, 0.5969], ["Lu", 0.227, 0.6636, 0.7172], ["O", 0.7529, 0.5631, 0.8595], ["O", 0.0571, 0.7433, 0.9412], ["O", 0.5792, 0.0408, 0.7691], ["O", 0.1468, 0.1493, 0.7378], ["O", 0.079, 0.655, 0.6586], ["O", 0.4969, 0.9567, 0.5181], ["O", 0.2803, 0.7713, 0.9337], ["Hf", 0.1871, 0.648, 0.9038], ["O", 0.512, 0.7889, 0.958], ["Hf", 0.4554, 0.2783, 0.8366], ["O", 0.727, 0.3049, 0.5237], ["O", 0.2273, 0.3191, 0.5241], ["O", 0.0524, 0.5441, 0.8762], ["Lu", 0.7134, 0.3753, 0.6749], ["O", 0.4674, 0.5005, 0.5103], ["O", 0.3171, 0.6283, 0.6566], ["O", 0.0196, 0.5571, 0.7335], ["N", 0.2214, 0.4909, 0.9424], ["O", 0.7996, 0.0403, 0.8018], ["O", 0.0887, 0.1221, 0.4768], ["O", 0.6112, 0.6978, 0.6239], ["Hf", 0.4195, 0.0775, 0.9011], ["Lu", 0.6305, 0.989, 0.8336], ["Lu", 0.7129, 0.1853, 0.7576], ["Lu", 0.3345, 0.9004, 0.5424], ["O", 0.1627, 0.4922, 0.8008], ["Lu", 0.5027, 0.6578, 0.5716], ["O", 0.3613, 0.2813, 0.7795], ["O", 0.0947, 0.2688, 0.8133], ["O", 0.1879, 0.5182, 0.5835], ["O", 0.4871, 0.5286, 0.944], ["O", 0.7814, 0.8673, 0.8625], ["Lu", 0.0267, 0.3774, 0.7631], ["N", 0.1471, 0.6072, 0.4871], ["O", 0.3228, 0.1617, 0.8586], ["O", 0.7878, 0.3045, 0.8483], ["Hf", 0.7389, 0.0688, 0.6433], ["O", 0.6328, 0.1145, 0.4878], ["O", 0.2578, 0.8399, 0.6905], ["O", 0.7229, 0.8033, 0.5158], ["N", 0.3401, 0.4045, 0.864], ["O", 0.8371, 0.2233, 0.6533], ["Lu", 0.5854, 0.402, 0.5576], ["O", 0.9102, 0.2217, 0.7618], ["N", 0.4378, 0.2458, 0.9424], ["Lu", 0.9303, 0.1777, 0.8305], ["Hf", 0.2138, 0.2163, 0.6826], ["Lu", 0.1569, 0.9104, 0.9067], ["O", 0.6927, 0.6177, 0.7766], ["O", 0.3267, 0.7002, 0.5462], ["Lu", 0.2856, 0.5285, 0.5271], ["O", 0.0042, 0.2947, 0.8881], ["O", 0.3326, 0.4968, 0.7244], ["N", 0.6371, 0.1289, 0.9689], ["Lu", 0.8376, 0.6181, 0.7345], ["N", 0.0581, 0.0213, 0.834], ["O", 0.0174, 0.2043, 0.5757], ["O", 0.2754, 0.025, 0.9445], ["Hf", 0.4882, 0.1498, 0.6649], ["Lu", 0.7622, 0.5994, 0.6077], ["Hf", 0.0511, 0.0363, 0.5915], ["O", 0.5839, 0.2472, 0.7083], ["Lu", 0.8128, 0.8941, 0.5648], ["Hf", 0.5438, 0.8463, 0.6442], ["N", 0.3332, 0.07, 0.6897]]}, "definitions": "The barrier for holes is the channel's valence edge less the insulator's, and that for electrons is the insulator's conduction edge less the channel's. By our own rule, the glass's valence edge passes over one filled level for every 20 anions, which in oxides usually puts it 0.2 to 0.7 eV under the highest, and with nitrogen can put it further. Its conduction edge passes over up to as many empty levels that are spread over fewer than ten atoms.", "notes_on_the_results": {"caveats": ["The channel has next to no gap in this calculation, and any that the real one has would lower the barrier for electrons."]}, "run_times": ["r²SCAN and HSE06 on the channel's crystal in our DFT code (8 atoms): 55 s on 16 vCPUs (Intel Xeon).", "melt, quench and vibrations of the glass with PET-MAD, 6 runs (102 atoms): 1,607 to 2,399 s each on 4 vCPUs (AMD EPYC).", "r²SCAN relaxation of the glass in our DFT code, 6 runs (102 atoms): 269 to 1,054 s each on 16 vCPUs (AMD EPYC).", "levels of the glass in our DFT code, once with HSE06 and twice with dielectric-dependent PBE0, 6 runs (102 atoms): 591 to 1,248 s each on 16 vCPUs (AMD EPYC, Intel Xeon).", "melt and quench of the insulator on the channel with PET-MAD, 10 runs (235 atoms): 944 to 1,644 s each on 16 vCPUs (AMD EPYC).", "r²SCAN relaxation of the stack in our DFT code, 10 runs (235 atoms): 434 to 1,047 s each on 16 vCPUs (AMD EPYC, Intel Xeon)."]}